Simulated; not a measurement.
{"formula": "VO(PO4)", "space_group": "P4/n", "property": "large polarons", "method": {"name": "r²SCAN+rVV10, by Fröhlich's model and Feynman's solution of it, from the band masses, the Born charges and the vibrations at Γ, with the response to a field in r²SCAN", "program": "dft", "known_error": "In our tests on six simple semiconductors and halides, the electrons' coupling lay within 20% of the value that follows from measurements in five (listed by Devreese, arXiv:cond-mat/0004497) and was half of it in CuCl (whose measured phonon we took from memory), and holes, edges of d or f bands and compounds of Pb, Bi or Po weren't tested."}, "notes": ["Masses are in electron masses, at the polar phonons' energy from each band edge, and α is the Fröhlich coupling. The model leaves out short-range forces, which can trap a carrier whatever its α.", "Here k is in the reciprocal vectors of the cell that is given.", "The remaining notes are on the crystal's structure and ground state.", "In our tests on thirteen oxides of pentavalent V, the gap in r²SCAN was from 13% narrower than the measured one to 30% wider, and more often wider."], "structure": {"origin_choice": 2, "cell": {"a": 6.006, "c": 4.243}, "sites": [["V", "2c", 0.25, 0.25, 0.2957], ["P", "2a", 0.25, 0.75, 0], ["O", "2c", 0.25, 0.25, 0.667], ["O", "8g", 0.05, 0.6961, 0.7903]], "relaxed_in": "r²SCAN+rVV10", "starting_structure": "a calculated one from the Materials Project"}, "values": {"electron_frohlich_coupling": 4.09, "electron_polaron_binding_meV": null, "electron_polaron_mass_m_e": null, "hole_frohlich_coupling": null, "hole_polaron_binding_meV": null, "hole_polaron_mass_m_e": null, "mean_longitudinal_polar_phonon_meV": 95}, "ground_state": {"method": "r²SCAN+rVV10", "program": "dft", "energy_above_hull_meV_per_atom": 0, "magnetic_order": "none"}, "notes_on_the_results": {"notes": ["ε∞ is 4.43 and ε₀ is 12.2, and 1/ε∞ − 1/ε₀, as a mean over directions, is 0.137. The longitudinal polar modes that screen most lie between 55 and 151 meV.", "Electrons, at Z: the conductivity mass is 5.5, and α uses ⟨√m⟩² = 6.0. Summed over the polar modes, α is 4.09, and with a mean phonon of 95 meV the length √(ħ/2mω) is 2.6 Å. The polaron is bound by 412 meV, and its mass is 18. With the band's anisotropy, the coupling is taken to add to the polaron's mass as α = 4.58 would in a round band. By direction and band, the masses run from about 3.8 to 13 or more, so one mass stands for them only roughly. The polaron's binding and mass count as no value, and α is rough, since the length is too short for a model that treats the crystal as a continuum.", "Holes, at a point near k = (0.08, 0.4, 0.5): the conductivity mass is 8.7, and α uses ⟨√m⟩² = 13. Summed over the polar modes, α is 6.09, and with a mean phonon of 96 meV the length √(ħ/2mω) is 1.8 Å. The polaron is bound by 654 meV, and its mass is 140. With the band's anisotropy, the coupling is taken to add to the polaron's mass as α = 7.12 would in a round band. By direction and band, the masses run from about 4.2 to 37 or more, so one mass stands for them only roughly. The polaron's binding and mass are unsure, since so strongly coupled a carrier may well trap itself and hop, which a large polaron's model doesn't describe. None of these numbers for the holes counts as a value, since in r²SCAN+rVV10 another valley at Γ, or a flat stretch of the band, lies within 0.05 eV of their edge, and the model leaves that out."]}, "run_times": {"this_property": ["r²SCAN+rVV10 finite-difference Γ-point phonons with their ground state (14 atoms, 128 k-points): 47 s on 16 vCPUs (AMD EPYC).", "r²SCAN DFPT permittivity and Born charges with their ground state (14 atoms, 128 k-points, further k-points of its own for the field's response): 7 s on 16 vCPUs (AMD EPYC).", "r²SCAN+rVV10 single point with band energies, 5 runs (14 atoms, 54 k-points): from 6 s (bands at 3 k-points) to 10 s (bands at 49 k-points) on 4 vCPUs (AMD EPYC), summing to 39 s.", "r²SCAN+rVV10 single point with band energies (14 atoms, 54 k-points, bands at 197 k-points): 8 s on 16 vCPUs (AMD EPYC).", "Together these used 19 vCPU-minutes."]}}